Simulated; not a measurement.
{"formula": "RuO2", "space_group": "Pa-3", "property": "relaxed structure and formation energy", "method": {"name": "r²SCAN", "program": "dft", "known_error": "On oxides and halides in our tests, it missed measured formation enthalpies by 0.07 eV per atom and volumes by 1% on average."}, "notes": ["A learned potential took the relaxation's first steps, and DFT finished it. No distortion of lower symmetry was looked for, except any that an order of spins or orbitals brings, so the crystal may be unstable against one.", "The hull is built from a list of measured and predicted phases of these elements, in the same method. Most of those were relaxed by a learned potential and then loosely by DFT, which in a few left the potential's cell as it was.", "In our tests the cohesive energies of 22 transition metals missed by 0.4 eV per atom on average, and a compound carries its elements' errors in proportion.", "The states at the Fermi level are averaged over about 0.1 eV.", "The formation energy is relative to hcp Ru and O₂ molecules.", "A real form can lie above another if it is made at high pressure or temperature. DFT can also misrank two forms, as r²SCAN puts rutile above anatase, and hcp Co above bcc.", "Without a U, r²SCAN can turn an insulating oxide or halide with moments into a metal.", "The calculation leaves out spin–orbit coupling, which is strong on Ru, and can change or remove the moments, and with them the order and any gap.", "r²SCAN can give a metal moments that are too large, or that the real one lacks, and can choose the wrong order."], "values": {"formation_energy_eV_per_atom": -1.12, "energy_above_hull_meV_per_atom": 74, "cohesive_energy_eV_per_atom": 5.11, "band_gap_eV": 0.0, "states_at_fermi_level_per_eV_per_atom": 0.41, "unenhanced_sommerfeld_coefficient_mJ_per_K2_per_mol_of_atoms": 0.96, "density_g_per_cm3": 7.76, "volume_Å3_per_atom": 9.49, "magnetic_order": "antiferromagnetic", "kind_of_order_is_decided_in_this_method": true, "net_moment_μB_per_formula_unit": 0.0, "dimensions_of_bonding": 3, "is_polar": false, "nearest_neighbours_Å": {"Ru–O": 1.98}, "neighbours": {"Ru": "6 O at 1.98 Å [RuO₆ octahedron, angles 82 to 98°]", "O": "3 Ru at 1.98 Å"}, "shortest_distances_of_other_pairs_Å": {"Ru–Ru": 3.43}, "lowest_mixture_of_other_formulas": [{"formula": "Ru2O5", "space_group": "C2/c", "share_of_atoms": 0.583, "formation_energy_eV_per_atom": -1.031, "structure_is_from": "Alexandria"}, {"formula": "Ru2O3", "space_group": "R-3c", "share_of_atoms": 0.417, "formation_energy_eV_per_atom": -0.922, "structure_is_by_analogy": true}], "energy_above_that_mixture_meV_per_atom": -134}, "measured": ["The measured hardness is about 19 GPa, a Knoop hardness, given as 19 to 20 GPa, by indentation (Leger et al., Applied Physics Letters, 2001).", "Measured on RuO2 (P42/mnm): Sommerfeld coefficient 1.71 mJ/(K² mol of atoms) (from 1.1 to 10 K, from the heat capacity, on a single crystal).", "Measured on RuO2 (P42/mnm): band gap 0 eV (a metal, no gap).", "Measured on RuO2 (P42/mnm): cohesive energy 5.02 eV per atom (heats of formation).", "Measured on RuO2 (P42/mnm): density 7.05 g/cm³.", "Measured on RuO2 (tetragonal, P42/mnm): density 7.05 g/cm³ (298 K).", "Measured on RuO2 (P42/mnm): formation enthalpy -1.05 eV/atom (298 K).", "Measured on RuO2 (tetragonal, P42/mnm): formation enthalpy -305 kJ/mol (298 K).", "Measured on RuO2 (P42/mnm): formation enthalpy -72.8 kcal/mol (298 K).", "Measured on RuO2 (P42/mnm): volume 10.45 Å³/atom (diffraction)."], "structure": {"cell": {"a": 4.848}, "sites": [["Ru", "4a", 0, 0, 0], ["O", "8c", 0.3503, 0.3503, 0.3503]], "relaxed_in": "r²SCAN", "before_relaxation": {"source": "a calculated one from the Materials Project", "space_group": "Pa-3", "cell": {"a": 4.842}, "sites": [["Ru", "4a", 0, 0, 0], ["O", "8c", 0.3509, 0.3509, 0.3509]]}}, "notes_on_the_results": {"notes": ["The crystal lies 74 meV per atom above another structure of this formula, a measured one (COD 9007541) in space group P4_2/mnm. That structure has a formation energy of −1.193 eV per atom and 10.5 Å³ per atom, and is listed with 6 atoms in its primitive cell. On its own mesh of k-points, that structure's gap is zero in r²SCAN (a full calculation may find another magnetic order, and a gap that differs by about 1 eV).", "The relaxed crystal is itself among the listed phases, one from the Materials Project, and the Materials Project or the COD lists a sample in its space group."]}, "run_times": {"relaxation_and_ground_state": ["r²SCAN single point, 6 runs (12 atoms): from 3 s (256 k-points, light settings) to 40 s (250 k-points, spin-polarised, light settings) on 4 vCPUs, summing to 91 s.", "r²SCAN single point, 6 runs (spin-polarised): from 14 s (12 atoms, 250 k-points, light settings) to 73 s (12 atoms, 700 k-points) on 16 vCPUs (AMD EPYC), summing to 4.4 min.", "r²SCAN relaxation, 2 runs (12 atoms, 432 k-points): 9 s (3 steps) and 2.6 min (spin-polarised, 5 steps) on 16 vCPUs (AMD EPYC).", "r²SCAN single point with band energies (12 atoms, 700 k-points, bands at 534 k-points, spin-polarised): 62 s on 16 vCPUs (AMD EPYC).", "Together these used 2.3 vCPU-hours."]}}